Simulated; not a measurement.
{"formula": "ZnCr2O4", "space_group": "Fd-3m", "property": "relaxed structure and ground state", "method": {"name": "r²SCANh", "program": "dft", "in_general": "The crystal is relaxed with density functional theory in a plane-wave PAW code, using r²SCANh, a hybrid of r²SCAN with a tenth of exact exchange, with spin. DFT starts from a learned potential's guess (PET-MAD or PET-OMat) where that lies near the starting structure, and from the starting structure too where the guess goes far. A few collinear magnetic orders are tried wherever a moment survives, and the relaxation keeps the starting symmetry unless such an order lowers it. All this is at 0 K, for perfectly ordered crystals, without zero-point energy, spin–orbit coupling, a Hubbard U or long-range dispersion forces. Here r²SCAN relaxes each crystal first and searches its magnetic orders. r²SCANh then relaxes it again on a coarser k-mesh, and its energy is corrected to the usual mesh by the change that r²SCAN shows between the two. That leaves an error of about 2 meV per atom in an insulator, and up to 20 in a metal. Where both functionals give a crystal no moments and a gap of over 0.15 eV, and r²SCAN shows that the coarser mesh displaces its structure, that is corrected in the same way."}, "values": {"volume_Å3_per_atom": 10.23, "density_g_per_cm3": 5.41, "formation_energy_eV_per_atom": -2.355, "band_gap_eV": 4.04, "least_direct_gap_eV": 4.04, "magnetic_order": "antiferromagnetic", "net_spin_moment_μB_per_formula_unit": 0.0, "largest_atomic_spin_moment_μB": 2.44}, "structure": {"origin_choice": 2, "cell": {"a": 8.304}, "sites": [["Zn", "8a", 0.125, 0.125, 0.125], ["Cr", "16d", 0.5, 0.5, 0.5], ["O", "32e", 0.2613, 0.2613, 0.2613]], "relaxed_in": "r²SCANh", "starting_structure": "a measured one from the Crystallography Open Database", "before_relaxation": {"space_group": "Fd-3m", "origin_choice": 2, "cell": {"a": 8.329}, "sites": [["Zn", "8a", 0.125, 0.125, 0.125], ["Cr", "16d", 0.5, 0.5, 0.5], ["O", "32e", 0.2666, 0.2666, 0.2666]]}}, "measured": ["Measured at 298 K: a = 8.329 Å (Levy, American Mineralogist, 2005; COD 9003703). The relaxed volume is 0.9% smaller. In the measured cell, the relaxed fractional coordinates put every atom within 0.08 Å of its measured place."], "notes_on_the_results": {"notes": ["Relaxed ZnCr₂O₄: space group Fd-3m, 14 atoms in the primitive cell, 10.23 Å³ per atom, 5.41 g/cm³", "Neighbours: Zn has 4 O at 1.96 Å [ZnO₄ tetrahedron]. Cr has 6 O at 1.99 Å [CrO₆ octahedron, angles 84 to 96°]. O has 1 Zn at 1.96 Å and 3 Cr at 1.99 Å. The shortest Cr–Cr distance is 2.94 Å, Zn–Cr 3.44 Å and Zn–Zn 3.60 Å.", "Formation energy: −2.355 eV per atom, from hcp Zn (space group P6_3/mmc), antiferromagnetic bcc Cr (space group Im-3m) and O₂ molecules.", "Magnetism: antiferromagnetic, with no net moment. Spins are opposed in 2/3 of the Cr–Cr pairs at 2.94 Å. The spins form (210) layers 0.9 Å apart, two up and two down. The moments within atomic spheres, whose radii are about 0.4 of each atom's shortest bond and so grow with it, are Cr ±2.44 μB. r²SCAN searched the magnetic orders from six collinear starts, and its best with opposed spins was then relaxed in r²SCANh, as were parallel spins. In r²SCANh it lies 28 meV per Cr below them. In r²SCAN itself, the best order with opposed spins lies 38 meV per Cr below parallel spins.", "This order strains the crystal by up to 0.3%, which is averaged out in the structure above.", "r²SCAN had relaxed the crystal to 10.27 Å³ per atom.", "Band gap (r²SCANh): 4.04 eV, direct. That is in the zone of the magnetic cell, which is twice as large as the crystal's primitive cell and folds its bands. On this structure r²SCAN's gap is 2.64 eV, and direct."]}, "run_times": {"this_calculation": ["r²SCAN single point, 11 runs: from 2 s (14 atoms, 4×4×4 k-mesh, light settings) to 41 s (28 atoms, 32 k-points, spin-polarised) on 4 vCPUs (Intel Xeon), summing to 2.7 min.", "r²SCAN single point, 2 runs (28 atoms, 150 k-points, spin-polarised): 26 to 36 s each on 16 vCPUs.", "r²SCAN relaxation (14 atoms, 4×4×4 k-mesh, spin-polarised, 5 steps): 27 s on 4 vCPUs (Intel Xeon).", "r²SCAN relaxation, 2 runs (28 atoms, 36 k-points, spin-polarised, 5 steps): 2.2 to 2.4 min each on 16 vCPUs (Intel Xeon).", "r²SCANh single point, 5 runs (spin-polarised): from 33 s (14 atoms, 4×4×4 k-mesh) to 6.6 min (28 atoms, 32 k-points) on 16 vCPUs (Intel Xeon), summing to 16 min.", "PBEsol+U single point, 2 runs (spin-polarised): 8 s (14 atoms, 16 k-points) and 29 s (28 atoms, 8 k-points) on 4 vCPUs (Intel Xeon).", "r²SCANh relaxation, 2 runs (spin-polarised, 4 steps): 7.5 min (14 atoms, 4×4×4 k-mesh) and 23 min (28 atoms, 32 k-points) on 16 vCPUs (Intel Xeon).", "r²SCAN single point with band energies, 3 runs (28 atoms, 150 k-points, spin-polarised): from 41 s (bands at 19 k-points) to 3.4 min (bands at 65 k-points) on 16 vCPUs (Intel Xeon), summing to 6.1 min.", "Together these used 16 vCPU-hours."]}}